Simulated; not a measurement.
{"formula": "Ir2PdZn8", "space_group": "Cmmm", "property": "electric field gradients and quadrupole couplings", "method": {"name": "r²SCAN", "program": "our DFT code", "known_error": "These runs use's own PAW data, which differ from the ground state's."}, "notes": ["The gradients are for atoms at rest. Vzz is the tensor's principal value of largest size. A coupling is the size of eQVzz/h, for the isotope's tabulated quadrupole moment Q (Stone, IAEA, INDC(NDS)-0833, 2021). A site's number counts its element's sites in the structure's order.", "Spin–orbit coupling is left out, which can move the gradients at and beside Ir. In our tests it moved some heavy elements' by next to nothing, and Bi's in Bi₂Se₃ by over half."], "caution": "Some of these results are doubtful; see the notes after them.", "structure": {"cell": {"a": 7.775, "b": 10.127, "c": 4.144}, "sites": [["Ir", "4i", 0, 0.1258, 0], ["Pd", "2c", 0.5, 0, 0.5], ["Zn", "4h", 0.1685, 0, 0.5], ["Zn", "4j", 0, 0.2542, 0.5], ["Zn", "8p", 0.1666, 0.3651, 0]], "relaxed_in": "r²SCAN", "starting_structure": "a calculated one from the Alexandria database"}, "values": {"sites": {"Ir": {"Vzz_1e21_V_per_m2": -7.47, "asymmetry": 0.99, "isotope": "191Ir", "quadrupole_coupling_size_MHz": 147, "highest_NQR_line_MHz": 84.8}, "Pd": {"Vzz_1e21_V_per_m2": -5.03, "asymmetry": 0.18, "isotope": "105Pd", "quadrupole_coupling_size_MHz": 80.3, "highest_NQR_line_MHz": 23.9}, "Zn1": {"Vzz_1e21_V_per_m2": 5.46, "asymmetry": 0.18, "isotope": "67Zn", "quadrupole_coupling_size_MHz": 16.1, "highest_NQR_line_MHz": 4.8}, "Zn2": {"Vzz_1e21_V_per_m2": 10.9, "asymmetry": 0.56, "isotope": "67Zn", "quadrupole_coupling_size_MHz": 32.0, "highest_NQR_line_MHz": 9.1}, "Zn3": {"Vzz_1e21_V_per_m2": -3.78, "asymmetry": 0.92, "isotope": "67Zn", "quadrupole_coupling_size_MHz": 11.1, "highest_NQR_line_MHz": 2.99}}}, "ground_state": {"method": "r²SCAN", "program": "our DFT code", "energy_above_hull_meV_per_atom": 95, "magnetic_order": "none"}, "notes_on_the_results": {"notes": ["By Löwdin's projections in our DFT code, Ir's d orbitals hold 8.57 electrons, and dxy + dx²−y² − (dxz + dyz)/2 − dz² is +0.19, with z along the axis of Vzz. These counts move charge from anions to cations, so they compare only between sites with like neighbours, and to about 0.03 electron. A positive imbalance makes Vzz more positive, but uneven p orbitals, which aren't counted, often outweigh it.", "The gradient at Pd is what is left of large parts that cancel. In our repeats of gradients over 0.3 × 10²¹ V/m² that passed our other checks, our DFT code's and VASP's sizes differed by over a quarter at 3 of 36 sites of Pd.", "The gradient at Ir is less sure than the known error says.", "At Pd, Zn1, Zn2 and Zn3, a coarser mesh of k-points may change the gradient by up to a quarter, or by 0.04 × 10²¹ V/m² where it is small.", "Where the asymmetry is near 1, Vzz's sign and axis say little."]}, "run_times": {"this_property": ["Our DFT code, r²SCAN single point with electric field gradients (11 atoms, 1,200 k-points): 2.1 min on 4 vCPUs (Intel Xeon).", "Our DFT code, r²SCAN single point with electric field gradients on a coarser k-mesh as a check (11 atoms, 540 k-points): 24 s on 4 vCPUs (Intel Xeon).", "Our DFT code, r²SCAN single point (11 atoms, 540 k-points): 87 s on 4 vCPUs (Intel Xeon).", "Together these used 16 vCPU-minutes."]}}